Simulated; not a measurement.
{"formula": "TiC", "space_group": "Fm-3m", "property": "the elastic constants, and the bulk, shear and Young's moduli", "method": {"name": "small strains, starting from the crystal as relaxed in MS2", "program": "VASP 6.6.1", "run_in": "MS2", "as_run": ["VASP strained the relaxed crystal, in MS2."], "in_general": "The cell is strained slightly along each independent direction, its atoms are relaxed, and the elastic constants are read from the stresses, in the ground state's own method and magnetic order. The moduli are Hill's means for a dense polycrystal at 0 K. They say how a perfect crystal gives at first, and nothing of when it yields or breaks. Our DFT code, VASP or ABINIT gives the forces and stresses, and our own scripts fit the constants to them. Outside our DFT code they also relax the atoms, and they correct VASP's stress for its cutoff."}, "notes": ["VASP strained the relaxed crystal, in MS2."], "values": {"bulk_modulus_in_GPa": 267, "shear_modulus_in_GPa": 197, "Young's_modulus_in_GPa": 475}, "structure": {"cell": {"a": 4.321}, "sites": [["Ti", "4a", 0, 0, 0], ["C", "4b", 0.5, 0.5, 0.5]], "relaxed_in": "MS2", "starting_structure": "a measured one from the Crystallography Open Database"}, "notes_on_the_results": {"notes": ["Elastic constants in GPa (atoms relaxed under strains of about 2%): C₁₁ = 560, C₁₂ = 120, C₄₄ = 184.", "A polycrystal, by Hill's mean: bulk modulus 267 GPa, shear modulus 197 GPa, Young's modulus 475 GPa, Poisson's ratio 0.20."]}, "run_times": {"this_calculation": ["The learned potential PET-OMat, finite-difference Hessian to precondition DFT's relaxation, 2 runs (2 atoms): 1 s each on 4 vCPUs (AMD EPYC).", "VASP, MS2 relaxation in a fixed cell for the elastic constants, 2 runs (2 atoms, 27×27×27 k-mesh, 1 step): 3.0 to 3.2 min each on 16 vCPUs.", "Together these used 1.7 vCPU-hours."]}}